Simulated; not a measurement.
{"formula": "Sr3In4Al2", "space_group": "C2/m", "property": "electric field gradients and quadrupole couplings", "method": {"name": "r²SCAN", "program": "dft", "known_error": "In our tests on 74 crystals, 83 quadrupole couplings of various elements lay typically 10% from the measured ones, and within 25% four times in five, though small ones can be far off."}, "notes": ["The gradients are for atoms at rest. Vzz is the tensor's principal value of largest size. A coupling is the size of eQVzz/h, for the isotope's tabulated quadrupole moment Q (Stone, IAEA, INDC(NDS)-0833, 2021). A site's number counts its element's sites in the structure's order.", "Spin–orbit coupling is left out, which can move the gradients at and beside In. In our tests it moved some heavy elements' by next to nothing, and Bi's in Bi₂Se₃ by over half."], "caution": "Some of these results are doubtful; see the notes after them.", "structure": {"cell": {"a": 11.857, "b": 4.881, "c": 9.475, "beta": 106.84}, "sites": [["Sr", "2a", 0, 0, 0], ["Sr", "4i", 0.3651, 0, 0.317], ["In", "4i", 0.1007, 0, 0.4265], ["In", "4i", 0.2817, 0, 0.9395], ["Al", "4i", 0.3337, 0, 0.6736]], "relaxed_in": "r²SCAN", "starting_structure": "a calculated one from the Alexandria database"}, "values": {"sites": {"Sr1": {"Vzz_1e21_V_per_m2": 4.56, "asymmetry": 0.68, "isotope": "87Sr", "quadrupole_coupling_size_MHz": 33.6, "highest_NQR_line_MHz": 5.39}, "Sr2": {"Vzz_1e21_V_per_m2": 2.07, "asymmetry": 0.15, "isotope": "87Sr", "quadrupole_coupling_size_MHz": 15.3, "highest_NQR_line_MHz": 2.54}, "In1": {"Vzz_1e21_V_per_m2": 7.7, "asymmetry": 0.94, "isotope": "115In", "quadrupole_coupling_size_MHz": 144, "highest_NQR_line_MHz": 22.1}, "In2": {"Vzz_1e21_V_per_m2": -3.53, "asymmetry": 0.74, "isotope": "115In", "quadrupole_coupling_size_MHz": 65.8, "highest_NQR_line_MHz": 10.5}, "Al": {"Vzz_1e21_V_per_m2": 1.39, "asymmetry": 0.5, "Vzz_axis": "towards a neighbouring In", "isotope": "27Al", "quadrupole_coupling_size_MHz": 4.94, "highest_NQR_line_MHz": 1.42}}}, "ground_state": {"method": "r²SCAN", "program": "dft", "energy_above_hull_meV_per_atom": 43, "magnetic_order": "none"}, "notes_on_the_results": {"notes": ["By Löwdin's projections, Al's p orbital along the axis of Vzz holds 0.67 electrons, and the two across it 0.75 each on average. These counts move charge from anions to cations, so they compare only between sites with like neighbours, and to about 0.03 electron. In our tests an imbalance of under 0.2 electron followed the gradient poorly.", "At Sr1, Sr2, In1 and In2, a coarser mesh of k-points may change the gradient by up to a quarter, or by 0.04 × 10²¹ V/m² where it is small.", "Where the asymmetry is near 1, Vzz's sign and axis say little.", "The remaining notes are on the crystal's structure and ground state.", "Another structure of this formula, one from the Materials Project in space group Cm, lies 23 meV per atom below the crystal."]}, "run_times": {"this_property": ["r²SCAN single point with electric field gradients, 2 runs (9 atoms): 14 s (768 k-points) and 27 s (1,600 k-points) on 16 vCPUs (AMD EPYC).", "r²SCAN single point (9 atoms, 400 k-points): 12 s on 16 vCPUs (AMD EPYC).", "Together these used 14 vCPU-minutes."]}}